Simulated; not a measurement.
{"formula": "NbSe2", "space_group": "R3m", "property": "vacancy", "of": {"defect": "Nb vacancy", "charge": 0}, "method": {"name": "r²SCAN+rVV10 supercell, relaxed in a fixed cell", "program": "dft", "known_error": "In 25 pure metals the vacancy's energy was 0.3 eV from the measured one on average and up to 1.1 eV off; no alloy or metallic compound was checked, and of magnetic compounds only two oxides, whose O vacancies were 0.3 and 0.9 eV too high."}, "notes": ["The remaining notes are on the crystal's structure and ground state.", "r²SCAN+rVV10 can give a metal moments that are too large, or that the real one lacks, and can choose the wrong order."], "caution": "The crystal's structure or ground state is in some doubt; see the notes after the results.", "values": {"formation_energy_with_its_atom_put_in_its_element_eV": null, "element_as": null, "change_of_net_moment_muB": null}, "structure": {"cell": {"a": 3.473, "c": 19.38}, "sites": [["Nb", "3a", 0, 0, 0], ["Se", "3a", 0, 0, 0.2474], ["Se", "3a", 0, 0, 0.4196]], "relaxed_in": "r²SCAN+rVV10", "starting_structure": "a measured one from the Crystallography Open Database"}, "ground_state": {"method": "r²SCAN+rVV10", "program": "dft", "energy_above_hull_meV_per_atom": 0, "magnetic_order": "ferromagnetic", "kind_of_order_is_decided_in_this_method": false}, "notes_on_the_results": {"notes": ["Its energy isn't settled. It changes the moments of atoms over 5.2 Å away by up to 0.3 μB, so the supercell has left the crystal's magnetic state. In a supercell of 48 atoms that repeats every 10.3 Å, the calculation gave 5.24 eV for the vacancy, against bcc Nb (space group Im-3m). The cell's net moment changed by −4.56 μB. A lone vacancy's energy in this crystal may be very different, so nothing here counts as a value. A learned potential (PET-OMat) gave DFT its first guess.", "The remaining notes are on the crystal's structure and ground state.", "The magnetic order is undecided, since the lowest states are too close to rank with confidence.", "The gap depends on the order: in r²SCAN+rVV10 and on the same k-points, another state, with opposed spins and no net moment, has a gap of 0.26 eV."]}, "run_times": {"this_property": ["The learned potential PET-OMat, relaxations of a supercell with a vacancy (47 atoms, 1 defect position): 22 s on 16 vCPUs (AMD EPYC).", "r²SCAN+rVV10 relaxation in a fixed cell, 3 runs (3×3×3 k-mesh, spin-polarised): from 79 s (47 atoms, 4 steps) to 4.3 min (48 atoms, 5 steps) on 16 vCPUs (AMD EPYC), summing to 9.5 min.", "r²SCAN+rVV10 single point, 4 runs (spin-polarised): from 36 s (3 atoms, 2,800 k-points) to 10 min (47 atoms, 175 k-points) on 16 vCPUs (AMD EPYC), summing to 17 min.", "r²SCAN+rVV10 single point (3 atoms, 432 k-points, spin-polarised): 5 s on 4 vCPUs (AMD EPYC).", "Together these used 7.1 vCPU-hours.", "Its runs, timed or not, include those on the perfect crystal, but not any shared ones behind its element's energy."]}}